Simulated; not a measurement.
{"formula": "LuTaO4", "space_group": "P2/c", "property": "a calculation that gave no result", "of": {"calculation": "a search for hops corrected by DFT", "settings": {"ion": "Lu", "by": "vacancy", "directions": 3}}, "method": {"name": "a search for hops corrected by DFT, for the crystal as relaxed in r²SCAN", "program": "UPET 0.3.1, and the DFT code"}, "notes": ["The remaining notes are on the crystal's structure and ground state.", "In a wide-gap oxide of Ti, V, Nb, Ta, Mo or W, the gap in r²SCAN is typically 0 to 15% below the measured edge of absorption, by our tests.", "With spin–orbit coupling a gap in r²SCAN is usually too narrow, so it needn't be nearer the real one than the gap without."], "structure": {"cell": {"a": 5.054, "b": 5.426, "c": 5.232, "beta": 96.04}, "sites": [["Lu", "2e", 0, 0.231, 0.25], ["Ta", "2f", 0.5, 0.6968, 0.25], ["O", "4g", 0.2476, 0.0832, 0.595], ["O", "4g", 0.2669, 0.4328, -0.001]], "relaxed_in": "r²SCAN", "starting_structure": "a calculated one from the Materials Project"}, "ground_state": {"method": "r²SCAN", "program": "dft", "energy_above_hull_meV_per_atom": 0, "magnetic_order": "none"}, "notes_on_the_results": {"notes": ["No barrier is given for Lu by vacancies in all three directions, since DFT didn't settle the saddle in 10 steps from the learned potential's structure. The search ran in the learned potential PET-MAD, in a supercell of 48 atoms that repeats every 8.8 Å, with the crystal's lattice held. The vacancy is made by removing Lu³⁺, against a uniform background charge. A real vacancy may take a lower charge than that. Energies are counted from the vacancy's lowest form, and the potential's values, with the same correction for the cell's size, are in brackets. Those come from structures that the potential relaxed and DFT didn't. The hops calculated in r²SCAN are one of 3.92 Å along ⟨011⟩, with its saddle at 4.21 eV (3.95); one of 5.05 Å along a, at 4.50 eV (3.87). DFT's steps broke off before they had settled the saddle at 4.50 eV, so that energy is only the last step's, and is no result. The potential's own energies, on structures that it relaxed and DFT didn't, give 3.95 eV. Taken as they stand, DFT's give a path in all three directions at 4.50 eV, which includes −0.37 eV for the cell's size, from structures that the potential relaxed and DFT didn't. That figure comes from a run that broke down, so it is no result. The path also needs 1 other kind of hop, with a lower saddle, which only the potential calculated. In the supercell the potential has 2.33 eV for the saddle that limits its own easiest path, and on the same structures, with no atom moved, a second potential, PET-OMat, has 2.15 eV."]}, "run_times": {"this_calculation": ["The learned potential PET-MAD, relaxations and nudged elastic bands for a vacancy's hops (47 atoms, at least 3 paths, minima and saddles relaxed again with 287 atoms): 5.3 min on 16 vCPUs (AMD EPYC).", "The learned potential PET-MAD, finite-difference Hessian to precondition DFT's steps, 3 runs (47 atoms): 31 to 36 s each on 4 vCPUs (AMD EPYC), summing to 99 s.", "r²SCAN single point, 17 runs (47 atoms, 1 k-point, charged cell): 8 to 12 s each on 4 vCPUs (AMD EPYC), summing to 2.9 min.", "Together these used 1.7 vCPU-hours."]}}